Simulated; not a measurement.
{"material": "amorphous Si₇₄Zn₂₀Ti₆ oxide", "family": "silicate glasses and oxynitrides", "design": {"base": "Si", "second": "Ti", "second_percent": 6, "third": "Zn", "third_percent": 20, "fourth": null, "fourth_percent": 0, "nitrogen": 0}, "nominal_atomic_percent": {"O": 64.29, "Si": 26.43, "Ti": 2.14, "Zn": 7.14}, "method": "One cell of this glass, which learned potentials quenched from the melt and DFT then relaxed. One cell's values scatter about the glass's. Springs kept the hot anions from pairing. So fast a quench leaves more disorder than a real glass has, and the composition may really crystallise or unmix. VASP then calculated the cells in r²SCAN+rVV10 at one k-point, without spin. A cell counts as relaxed if no force is over 0.15 eV/Å. A learned potential proposes how the ions follow a strain or a field, and directions in which it slides are pinned. That can leave one cell's modulus a fifth too high. The moduli are Voigt's averages, an upper bound. Neighbours are counted within 1.32 times the cation's usual distance to its three nearest anions, and their means are over the cations. The mean bond length averages each kind of bond's median. The formation energy is from the elements' crystals and molecules, whose runs had their own cutoff and k-meshes, with no correction. The electrons' responses are plain r²SCAN's. The spectrum is of independent electrons on a finer mesh, with the empty bands raised by HSE06's shift. Tauc's line is fitted where α is 30,000 to 100,000 per cm, and no gap is given where it ends well below the cells' lowest transitions. The index is at 633 nm, from ε∞ in a finite field, with that spectrum's dispersion.", "check_against_measurements": {"summary": "Against measurements on dense films and bulk glasses of oxides and oxynitrides, this method's mean error, and its root-mean-square error in a change, were: density 1% low and 5% (45 cases); Young's modulus 18% low and 21% (29 cases); index 1% high and 3% (34 cases); dielectric constant κ 3% low and 37% (76 cases); Tauc gap 13% low and 23% (31 cases, and 1 with no value). Over amorphous materials of all sorts, they were 1% high and 2% for 50 bond lengths, and 1% high and 13% for 53 coordination numbers. No formation energy or thermal conductivity was compared.", "properties": {"density": {"bar": "met", "least_change_taken_as_resolved": "12%"}, "Young's modulus": {"bar": "missed, with an error in a change of 21% (23% among films), against a bar of 11% and 64% for predicting no change", "least_change_taken_as_resolved": "26%"}, "refractive index": {"bar": "missed, with an error in a change of 4.1% among films, against a bar of 3.5% and 19% for predicting no change", "least_change_taken_as_resolved": "7%"}, "dielectric constant κ": {"bar": "missed, with an error in a change of 37% (45% among films), against a bar of 15% and 90% for predicting no change", "least_change_taken_as_resolved": "45%"}, "Tauc gap": {"bar": "missed, with an error in a change of 23%, against a bar of 9% and 39% for predicting no change", "least_change_taken_as_resolved": "26%"}, "mean bond length": {"bar": "missed, with an error in a change of 2.7% among films, against a bar of 2% and 22% for predicting no change", "least_change_taken_as_resolved": "4%"}, "mean coordination number": {"bar": "missed, with an error in a change of 13% (15% among films), against a bar of 10% and 69% for predicting no change", "least_change_taken_as_resolved": "17%"}}}, "atoms_in_the_cell": {"O": 63, "Si": 26, "Ti": 2, "Zn": 7}, "density_g_per_cm3": 2.67, "youngs_modulus_gpa": 51.464, "mean_coordination": 3.886, "mean_bond_length_angstrom": 1.688, "formation_energy_ev_per_atom": -2.776, "static_dielectric_constant": 4.982, "refractive_index": 1.553, "tauc_gap_ev": 5.607, "bulk_modulus_gpa": 34.762, "shear_modulus_gpa": 20.532, "electronic_dielectric_constant": 2.375, "hse06_gap_between_levels_at_gamma_ev": 5.306, "failures": [], "structure_from_the_learned_potential": {"cubic_cell_side_angstrom": 11.294, "positions_angstrom": {"O": [[10.213, 0.14, 9.126], [7.238, 2.448, 3.707], [1.626, 10.278, 5.988], [11.055, 6.577, 0.119], [6.001, 1.532, 0.433], [1.593, 8.088, 7.55], [10.008, 8.866, 9.529], [8.025, 4.169, 8.081], [5.417, 9.96, 9.313], [1.057, 1.753, 8.841], [11.129, 0.617, 6.742], [7.802, 2.305, 9.924], [0.409, 1.078, 1.551], [5.607, 8.893, 4.372], [5.729, 6.477, 0.848], [10.969, 2.939, 3.328], [3.483, 10.909, 10.817], [9.0, 6.64, 8.757], [5.761, 2.382, 5.979], [3.428, 4.744, 2.762], [0.222, 6.075, 8.533], [9.578, 4.832, 4.652], [3.484, 8.652, 5.831], [5.17, 7.83, 7.838], [9.497, 4.282, 10.179], [9.238, 11.222, 2.8], [10.539, 9.91, 4.989], [7.573, 8.841, 8.468], [10.529, 6.151, 2.622], [4.547, 4.765, 10.471], [9.502, 2.255, 5.359], [6.796, 5.821, 9.776], [2.106, 5.59, 6.787], [1.69, 6.713, 1.868], [7.042, 6.261, 7.101], [2.952, 3.589, 8.81], [0.879, 4.032, 10.331], [5.973, 10.113, 6.737], [6.747, 4.069, 0.488], [7.939, 5.741, 2.913], [7.988, 9.742, 5.138], [0.399, 3.833, 5.742], [4.365, 1.044, 8.915], [2.5, 2.101, 11.017], [0.69, 0.67, 4.211], [4.764, 5.183, 7.822], [3.63, 7.336, 3.469], [9.285, 7.538, 4.478], [9.946, 2.497, 8.232], [2.229, 2.378, 2.89], [3.118, 10.122, 8.122], [9.556, 10.609, 0.189], [4.978, 6.546, 5.519], [4.687, 2.438, 3.564], [1.594, 5.777, 4.289], [0.745, 10.196, 10.606], [8.069, 8.692, 1.923], [9.603, 8.468, 6.915], [8.464, 2.437, 1.206], [6.122, 0.232, 4.482], [2.936, 3.683, 5.115], [10.994, 8.612, 1.881], [2.775, 6.267, 9.158]], "Si": [[9.35, 8.884, 5.383], [10.944, 1.236, 8.207], [10.402, 3.437, 4.821], [4.012, 10.775, 9.312], [6.405, 10.08, 5.16], [4.398, 7.874, 4.775], [7.217, 2.489, 0.149], [5.946, 5.337, 11.077], [0.752, 1.746, 2.988], [5.925, 1.888, 4.47], [0.317, 11.038, 5.478], [2.47, 9.286, 6.909], [3.344, 3.318, 3.574], [3.754, 4.974, 9.079], [9.338, 6.107, 3.698], [5.442, 6.433, 7.055], [0.118, 7.069, 1.622], [8.848, 3.243, 9.113], [2.606, 6.135, 3.059], [9.065, 8.232, 8.413], [1.653, 6.551, 8.005], [6.056, 9.172, 8.084], [7.717, 5.695, 8.46], [1.837, 2.853, 9.759], [1.733, 4.709, 5.508], [10.531, 10.251, 10.189]], "Ti": [[9.473, 9.68, 1.846], [10.969, 5.355, 10.105]], "Zn": [[4.31, 1.49, 11.049], [9.793, 1.091, 1.208], [1.689, 0.284, 0.111], [5.026, 1.74, 7.43], [7.692, 3.864, 2.487], [8.742, 1.208, 4.04], [7.073, 7.167, 1.85]]}}, "structure_relaxed_by_dft": {"cubic_cell_side_angstrom": 11.254, "positions_angstrom": {"O": [[10.176, 0.055, 9.046], [7.232, 2.481, 3.704], [1.675, 10.269, 5.935], [10.962, 6.539, 0.101], [5.963, 1.519, 0.523], [1.61, 8.106, 7.549], [9.966, 8.765, 9.547], [7.918, 4.092, 8.058], [5.415, 9.898, 9.316], [1.017, 1.726, 8.843], [11.122, 0.622, 6.696], [7.725, 2.235, 9.903], [0.396, 1.104, 1.518], [5.612, 8.89, 4.352], [5.643, 6.433, 0.843], [10.94, 2.957, 3.329], [3.467, 10.885, 10.792], [8.99, 6.546, 8.717], [5.749, 2.436, 5.976], [3.434, 4.748, 2.728], [0.225, 6.081, 8.488], [9.508, 4.814, 4.639], [3.498, 8.611, 5.812], [5.154, 7.773, 7.805], [9.421, 4.225, 10.132], [9.216, 11.184, 2.809], [10.541, 9.855, 4.97], [7.558, 8.754, 8.45], [10.484, 6.114, 2.614], [4.538, 4.678, 10.391], [9.481, 2.24, 5.372], [6.757, 5.814, 9.738], [2.126, 5.62, 6.748], [1.675, 6.696, 1.822], [7.035, 6.22, 7.053], [2.908, 3.561, 8.731], [0.848, 4.037, 10.267], [5.964, 10.069, 6.74], [6.722, 4.052, 0.482], [7.883, 5.755, 2.887], [7.989, 9.72, 5.163], [0.388, 3.868, 5.743], [4.417, 1.067, 8.931], [2.491, 2.12, 10.984], [0.699, 0.671, 4.161], [4.753, 5.129, 7.754], [3.63, 7.343, 3.421], [9.251, 7.51, 4.476], [9.857, 2.427, 8.201], [2.234, 2.382, 2.855], [3.156, 10.138, 8.074], [9.499, 10.57, 0.184], [4.988, 6.518, 5.455], [4.682, 2.439, 3.553], [1.597, 5.784, 4.25], [0.742, 10.135, 10.592], [8.004, 8.663, 1.953], [9.611, 8.419, 6.912], [8.447, 2.438, 1.205], [6.143, 0.267, 4.51], [2.919, 3.688, 5.084], [10.926, 8.577, 1.854], [2.791, 6.247, 9.123]], "Si": [[9.344, 8.848, 5.384], [10.889, 1.195, 8.168], [10.358, 3.436, 4.822], [4.033, 10.755, 9.3], [6.407, 10.061, 5.168], [4.404, 7.859, 4.733], [7.176, 2.462, 0.177], [5.902, 5.303, 11.027], [0.751, 1.765, 2.956], [5.924, 1.924, 4.471], [0.349, 11.002, 5.432], [2.498, 9.28, 6.881], [3.342, 3.325, 3.547], [3.737, 4.931, 9.01], [9.283, 6.09, 3.681], [5.433, 6.387, 6.997], [0.094, 7.031, 1.597], [8.763, 3.176, 9.083], [2.606, 6.139, 3.014], [9.052, 8.15, 8.397], [1.664, 6.559, 7.982], [6.042, 9.112, 8.077], [7.675, 5.636, 8.423], [1.81, 2.85, 9.722], [1.73, 4.727, 5.481], [10.486, 10.172, 10.163]], "Ti": [[9.41, 9.646, 1.848], [10.874, 5.336, 10.03]], "Zn": [[4.292, 1.503, 11.064], [9.745, 1.079, 1.199], [1.674, 0.293, 0.106], [5.037, 1.806, 7.446], [7.662, 3.884, 2.47], [8.701, 1.2, 4.053], [6.965, 7.173, 1.841]]}}, "run_times": ["melt and quench on the learned potential PET-MAD-S 1.6 (with VASP's single points, to correct its pressure), 6 runs (98 to 101 atoms): 8,102 to 8,689 s each on 4 vCPUs (AMD EPYC).", "r²SCAN+rVV10 relaxation in VASP, 6 runs (98 to 101 atoms): 477 to 2,587 s each on 16 vCPUs (AMD EPYC).", "r²SCAN response to a field in VASP, 4 runs (98 atoms): 902 to 1,914 s each on 16 vCPUs (AMD EPYC, Intel Xeon).", "r²SCAN response to a field in VASP (again, by damped steps, as the Born charges had missed their sum rule), 3 runs (98 atoms): 1,598 to 2,423 s each on 16 vCPUs (AMD EPYC, Intel Xeon).", "r²SCAN+rVV10 force constants in VASP, 4 runs (98 atoms): 977 to 1,352 s each on 16 vCPUs (AMD EPYC, Intel Xeon).", "r²SCAN+rVV10 elastic constants in VASP, 6 runs (98 to 101 atoms): 1,661 to 3,390 s each on 16 vCPUs (AMD EPYC, Intel Xeon).", "HSE06 levels in VASP, 4 runs (98 atoms): 157 to 250 s each on 16 vCPUs (AMD EPYC).", "r²SCAN optical spectrum in VASP, 4 runs (98 atoms): 482 to 724 s each on 16 vCPUs (AMD EPYC)."]}